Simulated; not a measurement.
{"formula": "Li2SrGeO2S2", "space_group": "C2", "property": "orbital make-up of the electronic states", "method": {"name": "r²SCAN, with Löwdin's projections of the states", "program": "our DFT code", "known_error": "In our tests on 61 crystals, our DFT code and VASP agreed within 0.05 eV on a centre and 1 point on a share nine times in ten, but another choice of orbitals often changes a share by 10 to 60% of itself, and typically moves a centre by 0.1 eV, or by 0.3 for an early metal's d and 0.7 for a metal's p."}, "notes": ["Our DFT code projects the states on free atoms' orbitals, made orthogonal by Löwdin's method, and our own script averages over energy, so counts and shares are approximate.", "A shell's centre is the mean energy of the middle 80% of its filled states, over all its element's atoms, and its marks are the means around their 10% and 90% points. Its count includes its share of the bonds, so a formally empty shell has one too.", "Energies are from the valence-band top, and states are counted down to −12 eV, or −17 for Ge 4s. A shell may have gaps between its marks, so its centre is a mean and needn't be a level. Weight in a distant band can pull a mark far out, and the centre too.", "The shares of the highest filled and the lowest empty state are means over any states that are degenerate with them. Those within 0.3 eV can differ, since a flatter band nearby can outweigh that state.", "The empty d shell of Sr is projected on for the shares, and not for the counts.", "The d shell of Sr is wide enough to take in part of the neighbours' states, so its weight in the filled states can be too high.", "The remaining notes are on the crystal's structure and ground state.", "The gap in r²SCAN is typically 20 to 30% too narrow, by our tests."], "caution": "Some of these results are doubtful; see the notes after them.", "structure": {"cell": {"a": 9.163, "b": 5.259, "c": 6.496, "beta": 116.74}, "sites": [["Li", "4c", 0.1735, 0, 0.522], ["Sr", "2a", 0, 0.2909, 0], ["Ge", "2b", 0, 0.5261, 0.5], ["O", "4c", 0.1331, 0.3375, 0.4383], ["S", "4c", 0.1161, 0.7745, 0.8095]], "relaxed_in": "r²SCAN", "starting_structure": "a calculated one from the Open Quantum Materials Database"}, "values": {"filled_shells": {"Ge 4s": {"electrons_per_atom": 0.8, "centre_eV": -7.63, "lower_mark_eV": -12.0, "upper_mark_eV": -5.9}, "Ge 4p": {"electrons_per_atom": 1.6, "centre_eV": -4.87, "lower_mark_eV": -11.5, "upper_mark_eV": -2.6}, "O 2p": {"electrons_per_atom": 5.2, "centre_eV": -2.28, "lower_mark_eV": -4.6, "upper_mark_eV": -0.8}, "S 3p": {"electrons_per_atom": 5.0, "centre_eV": -1.13, "lower_mark_eV": -3.6, "upper_mark_eV": -0.1}}, "shares_within_0.3_eV_of_the_valence_band_top_percent": {"S 3p": 83, "O 2p": 11, "Sr 4d": 3, "Ge 4p": 1, "the rest": 2}, "shares_within_0.3_eV_of_the_conduction_band_bottom_percent": {"Ge 4s": 15, "S 3p": 14, "O 2p": 7, "Sr 4d": 1, "the rest": 62}, "shares_of_the_highest_filled_state_percent": {"S 3p": 84, "O 2p": 12, "Sr 4d": 1, "Ge 4p": 1, "the rest": 2}, "shares_of_the_lowest_empty_state_percent": {"Ge 4s": 12, "S 3p": 11, "O 2p": 6, "the rest": 71}}, "ground_state": {"method": "r²SCAN", "program": "our DFT code", "energy_above_hull_meV_per_atom": 56, "magnetic_order": "none"}, "notes_on_the_results": {"notes": ["What a shell has below the lowest energy that is counted, as in the 2s bands of N, O and F, is left out, so its count can be short. That limit may run through a band here, so the marks and centres of Ge 4p may depend on it.", "The rest of the states lies in shells that aren't named, such as most elements' outer s, or in no orbital, as between the atoms. At the conduction-band bottom it is so large that the named shells are a poor description. Most metals' empty p shells aren't projected on, so their neighbours' counts and shares take in part of that weight.", "The remaining notes are on the crystal's structure and ground state.", "The crystal's relaxation moved far from the starting structure."]}, "run_times": {"this_property": ["Our DFT code, r²SCAN single point with density of states, 2 runs (8 atoms, 180 k-points, 1,960-point k-mesh for the density of states): 34 to 43 s each on 16 vCPUs (Intel Xeon).", "Of these, the runs added for the analysis of the shells (methods run: r²SCAN) used 11 vCPU-minutes.", "Of these, the runs added for the analysis of the band edges (methods run: r²SCAN) used 9.1 vCPU-minutes.", "A calculation may also rest on runs that weren't added for it."]}}